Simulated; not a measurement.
{"formula": "FeInCrF6", "space_group": "C2", "property": "orbital make-up of the electronic states", "method": {"name": "r²SCAN+U (U = 2.5 eV on Fe and 1 eV on Cr), with Löwdin's projections of the states", "program": "our DFT code", "known_error": "In our tests on eleven compounds of Cr to Ni, VASP's U, which acts on other orbitals than our DFT code's, gave the d states 1 to 9 points more of the valence edge, in one made the lowest empty state another band's, and moved the d states' centre up by up to 0.4 eV and the anion's p down by up to 0.6 in the five where those were compared, while another choice of orbitals often changes a share by 10 to 60% of itself."}, "notes": ["Our DFT code projects the states on free atoms' orbitals, made orthogonal by Löwdin's method, and our own script averages over energy, so counts and shares are approximate.", "A shell's centre is the mean energy of the middle 80% of its filled states, over all its element's atoms, and its marks are the means around their 10% and 90% points. Its count includes its share of the bonds, so a formally empty shell has one too.", "What a shell has below the lowest energy that is counted, as in the 2s bands of N, O and F, is left out, so its count can be short.", "Energies are from the valence-band top, and states are counted down to −12 eV, or −17 for In 5s. A shell may have gaps between its marks, so its centre is a mean and needn't be a level. Weight in a distant band can pull a mark far out, and the centre too.", "The U lowers the filled states of the shell that it acts on and raises the empty ones, so these figures depend on its size.", "The shares of the highest filled and the lowest empty state are means over any states that are degenerate with them. Those within 0.3 eV can differ, since a flatter band nearby can outweigh that state.", "The rest of the states lies in shells that aren't named, such as most elements' outer s, or in no orbital, as between the atoms. Most metals' empty p shells aren't projected on, so their neighbours' counts and shares take in part of that weight.", "These states are calculated without spin–orbit coupling, which would split In 5p.", "The remaining notes are on the crystal's structure and ground state.", "The crystal's structure is within 0.1 Å of space group P312.", "In our tests on five chlorides and bromides, the gap in r²SCAN with a U was up to 1.5 eV too narrow. We have tested no fluoride, whose gap may be several eV too narrow.", "r²SCAN+U can choose the wrong magnetic order, or give one to a crystal that really has none.", "With a U, an order of the d orbitals can distort a crystal far more than it really does."], "caution": "The crystal's structure or ground state is in some doubt; see the notes after the results.", "structure": {"cell": {"a": 5.353, "b": 9.336, "c": 5.893, "beta": 90.18}, "sites": [["Fe", "2a", 0, 0, 0], ["In", "2b", 0, 0.6639, 0.5], ["Cr", "2a", 0, 0.3327, 0], ["F", "4c", 0.1257, 0.1765, 0.8201], ["F", "4c", 0.1631, 0.4732, 0.8163], ["F", "4c", 0.1975, 0.8448, 0.8243]], "relaxed_in": "r²SCAN+U (U = 2.5 eV on Fe and 1 eV on Cr)", "starting_structure": "a calculated one from the Alexandria database"}, "values": {"filled_shells": {"Fe 3d": {"electrons_per_atom": 6.1, "centre_eV": -3.31, "lower_mark_eV": -6.6, "upper_mark_eV": -0.2}, "In 5s": {"electrons_per_atom": 1.9, "centre_eV": -1.56, "lower_mark_eV": -5.7, "upper_mark_eV": -0.8}, "In 5p": {"electrons_per_atom": 0.3, "centre_eV": -5.22, "lower_mark_eV": -6.7, "upper_mark_eV": -2.3}, "Cr 3d": {"electrons_per_atom": 3.9, "centre_eV": -3.45, "lower_mark_eV": -6.7, "upper_mark_eV": -1.5}, "F 2p": {"electrons_per_atom": 5.6, "centre_eV": -5.23, "lower_mark_eV": -6.6, "upper_mark_eV": -3.6}}, "shares_within_0.3_eV_of_the_valence_band_top_percent": {"Fe 3d": 93, "F 2p": 6, "the rest": 1}, "shares_within_0.3_eV_of_the_conduction_band_bottom_percent": {"Cr 3d": 69, "F 2p": 16, "In 5p": 7, "the rest": 7}, "shares_of_the_highest_filled_state_percent": {"Fe 3d": 90, "F 2p": 7, "In 5s": 2, "the rest": 1}, "shares_of_the_lowest_empty_state_percent": {"Cr 3d": 66, "In 5p": 13, "F 2p": 12, "the rest": 8}, "other_spins_edge_below_the_valence_band_top_eV": 0.64, "other_spins_edge_above_the_conduction_band_bottom_eV": 0.83, "top_and_bottom_have_opposite_spins": true}, "ground_state": {"method": "r²SCAN+U", "program": "our DFT code", "energy_above_hull_meV_per_atom": 43, "magnetic_order": "ferromagnetic", "kind_of_order_is_decided_in_this_method": false}, "notes_on_the_results": {"notes": ["The remaining notes are on the crystal's structure and ground state.", "The crystal's relaxation began in space group P312 with 9 atoms in the primitive cell, and didn't keep that symmetry.", "The magnetic order is undecided, since the lowest states are too close to rank with confidence.", "The gap depends on the order: in r²SCAN+U and on the same k-points, another state, with opposed spins and no net moment, has a gap that is 0.15 eV wider.", "The electrons with a U may settle in several states, and this is the lowest that a search found in this cell."]}, "run_times": {"this_property": ["Our DFT code, r²SCAN+U single point with density of states (9 atoms, 180 k-points, 1,440-point k-mesh for the density of states, spin-polarised): 60 s on 16 vCPUs (AMD EPYC)."]}}